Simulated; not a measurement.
{"material": "Au on In₂AsP(110)", "family": "semiconductors under one contact", "design": {"semiconductor": "In2AsP", "face": "(110)", "contact": "Au"}, "name": "Au on In₂AsP(110)", "semiconductor": "In2AsP", "semiconductor_face": "(110)", "contact": "Au", "contact_structure": "fcc", "contact_space_group": "Fm-3m", "spin": "none, so any magnetic order is left out", "terminating_element": null, "segregated_element": null, "method": "Periodic cells of alternating semiconductor and contact, each with two interfaces and its own orientation of the contact, which takes the strain. The learned potential PET-MAD chose each cell's endings and arrangement. Our DFT code then relaxed all but the semiconductor's middle in r²SCAN (PAW, 480 eV). A barrier joins r²SCAN's Fermi level to the bulk's HSE06 band edges through the electrostatic potential in that middle, with spin–orbit coupling in the valence edge. It and the interface energy are means of the cell's two interfaces. The interface energy is against the bulk semiconductor and the strained contact, whose strain energy is the learned potential's, at the chemical potentials given, which are in the middle of any range that is left free, and against the pure element for any added atoms. That with no reservoir has each cell at the potentials that favour it least, of those that the two crystals allow with the difference between the two mixed elements held as given. A relaxation has settled once its forces are under 0.12 eV/Å and the next step promises under 0.03 eV, or once they are under 0.35 eV/Å and two steps have gained under 0.03 eV.", "check_against_measurements": {"summary": "The calculated electron barriers were compared with 84 published values, for cleanly laid metals and a few silicides on 16 semiconductors, and their difference between two semiconductors under one contact was 0.42 eV off (root mean square), or 0.38 eV without two partly finished cases. Diamond, SiC, GaN and ZnO were then set aside, as their barriers had been 0.6 to 1.2 eV off in separate checks of changing the contact, and on the other eleven it was 0.30 eV off, against 0.58 eV for predicting none, with barriers that were 0.16 eV too low on average, and nearly 0.4 eV on ZnS, ZnTe and CdTe. The difference between two contacts on one III–V crystal was worse than predicting none, and so was that between two nitrides or other such compounds on Si or Ge. On Ge, counting a later comparison, six of the seven contacts that were calculated under 0.35 eV measure 0.49 to 0.60. The ordered alloys, InAs, GaSb, AlSb, AlP, BP, BAs, BeTe, CdSe, the polar faces of CdS, compound contacts on any of these but Si and Ge, hole barriers, interface energies and the effect of changing the face are unchecked.", "properties": {"electron barrier": {"bar": "missed, with an error in a change of 0.42 eV, against a bar of 0.40 and 1.50 for predicting no change, once two partly finished cases are counted", "least_change_taken_as_resolved": "0.45 eV"}}, "failed": {"a barrier's change between two contacts on one III–V crystal": "an error in a change of 0.22 eV, against a bar of 0.40 and 0.17 for predicting no change", "a barrier's change between two nitrides or other such compounds on Si or Ge": "an error in a change of 0.36 eV, against a bar of 0.40 and 0.26 for predicting no change"}}, "notes": ["arsenic's chemical potential is against its layers as r²SCAN relaxed them, which lie much further apart than in grey arsenic", "every interface is clean and at 0 K; the search lets the outer 3 to 4 Å of each crystal mix, which for a reactive metal can take up most or all of the contact, as that may be only 11 Å thick", "the search is short and can miss the lowest arrangement, and the barriers have no image lowering or band bending", "the k-mesh is shifted to leave out the zone's centre, so states at a band's very edge aren't sampled; a negative barrier means that the Fermi level lies in the band, and its size is rough", "VASP supplied the band edges' small steps from the k-mesh to the true extrema, and the spin–orbit shift", "the two mixed elements' chemical potentials differ as the energies of formation of InAs and InP do, or as nearly as the contact allows", "In₂AsP is an ordered crystal, which stands for the alloy with equal parts"], "caution": "Some of these results are doubtful; see the notes after them.", "electron_barrier_eV": 0.11, "hole_barrier_eV": 0.64, "hse06_band_gap_eV": 0.75, "interface_energy_J_per_m2": 0.5, "interface_energy_with_no_reservoir_J_per_m2": 0.66, "values_are": "means over the cells", "cells_without_a_result": 0, "barrier_standard_error_eV": 0.07, "barrier_standard_error_is": "from the 0.14 eV by which such a contact's cells usually scatter", "chemical_potentials_against_the_elements_eV": {"In": -0.37, "As": -0.39, "P": -0.37, "Au": 0.0}, "cells": [{"contact_face": "(110)", "contact_strains_percent": [3.0, 2.9], "area_angstrom2": 51.0, "formula": "As10Au32In26P12", "electron_barrier_eV": 0.25, "hole_barrier_eV": 0.5, "interface_energy_J_per_m2": 0.38, "k_mesh": [4, 4, 1], "largest_force_eV_per_angstrom": 0.053, "relaxation_settled": true, "thickest_mixed_layer_angstrom": 0.0, "contact_atoms": 32, "contact_atoms_over_3.6_angstrom_from_the_semiconductors": 20, "structure_from_the_learned_potential": {"lattice_angstrom": [[4.248, 6.001, 0.0], [-4.248, 6.001, 0.0], [2.103, -1.476, 37.018]], "species": ["Au", "Au", "Au", "Au", "Au", "Au", "Au", "Au", "Au", "Au", "Au", "Au", "In", "In", "In", "In", "P", "P", "As", "As", "In", "In", "In", "In", "P", "P", "As", "As", "In", "In", "In", "P", "In", "P", "As", "As", "In", "In", "In", "P", "In", "P", "As", "As", "In", "In", "In", "P", "In", "P", "In", "In", "As", "As", "P", "P", "In", "In", "In", "In", "Au", "Au", "Au", "Au", "Au", "Au", "Au", "Au", "Au", "Au", "Au", "Au", "Au", "Au", "Au", "Au", "Au", "Au", "Au", "Au"], "cartesian_positions_angstrom": [[0.018, 1.463, -17.526], [0.017, 7.456, -17.52], [0.02, 10.516, -17.329], [0.019, 4.51, -17.323], [2.128, 8.977, -16.094], [-2.091, 8.978, -16.096], [2.156, 5.937, -15.886], [-2.117, 5.937, -15.887], [0.019, 1.514, -14.713], [0.019, 7.422, -14.71], [0.021, 4.577, -14.275], [0.021, 10.665, -14.27], [2.104, 9.065, -13.384], [2.184, 3.062, -13.385], [0.011, 5.978, -11.916], [4.26, 5.997, -11.886], [-2.104, 7.42, -11.484], [2.132, 7.42, -11.484], [0.01, 4.509, -9.651], [0.01, 10.509, -9.642], [-2.117, 8.969, -9.45], [2.134, 8.969, -9.45], [0.003, 6.024, -7.479], [4.251, 6.027, -7.474], [-2.119, 7.474, -7.391], [2.128, 7.474, -7.392], [0.0, 10.502, -5.309], [0.0, 4.501, -5.309], [-2.124, 8.954, -5.309], [2.124, 8.954, -5.309], [0.0, 0.047, -3.186], [-2.124, 7.501, -3.186], [0.0, 6.048, -3.186], [2.124, 7.501, -3.186], [0.0, 10.502, -1.062], [0.0, 4.501, -1.062], [-2.124, 8.954, -1.062], [2.124, 8.954, -1.062], [0.0, 0.047, 1.062], [-2.124, 7.501, 1.062], [0.0, 6.048, 1.062], [2.124, 7.501, 1.062], [0.0, 10.502, 3.186], [0.0, 4.501, 3.186], [-2.124, 8.954, 3.186], [2.124, 8.954, 3.186], [0.0, 0.047, 5.309], [-2.124, 7.501, 5.309], [0.0, 6.048, 5.309], [2.124, 7.501, 5.309], [2.119, 3.013, 7.355], [2.124, 9.014, 7.355], [-0.002, 10.551, 7.509], [-0.002, 4.552, 7.516], [-2.125, 7.457, 9.38], [2.11, 7.457, 9.38], [-0.01, 0.033, 9.75], [-0.01, 6.01, 9.784], [2.164, 3.111, 11.27], [2.063, 9.113, 11.27], [-0.01, 10.722, 12.147], [-0.009, 4.611, 12.152], [-0.003, 1.573, 12.57], [-0.005, 7.453, 12.561], [-2.144, 5.967, 13.744], [2.135, 5.97, 13.746], [2.138, 3.017, 13.988], [2.105, 9.014, 13.987], [-0.004, 10.537, 15.223], [-0.001, 1.502, 15.366], [-0.004, 4.53, 15.216], [-0.003, 7.495, 15.357], [2.118, 5.983, 16.674], [2.122, 9.024, 16.79], [-2.125, 5.982, 16.671], [-2.127, 9.025, 16.792], [-0.002, 7.515, 18.147], [-0.004, 10.494, 18.163], [-0.004, 1.513, 18.151], [-0.002, 4.494, 18.161]]}, "structure_relaxed_in_r2scan": {"lattice_angstrom": [[4.248, 6.001, 0.0], [-4.248, 6.001, 0.0], [2.094, -1.389, 36.967]], "species": ["Au", "Au", "Au", "Au", "Au", "Au", "Au", "Au", "Au", "Au", "Au", "Au", "In", "In", "In", "In", "P", "P", "As", "As", "In", "In", "In", "In", "P", "P", "As", "As", "In", "In", "In", "P", "In", "P", "As", "As", "In", "In", "In", "P", "In", "P", "As", "As", "In", "In", "In", "P", "In", "P", "In", "In", "As", "As", "P", "P", "In", "In", "In", "In", "Au", "Au", "Au", "Au", "Au", "Au", "Au", "Au", "Au", "Au", "Au", "Au", "Au", "Au", "Au", "Au", "Au", "Au", "Au", "Au"], "cartesian_positions_angstrom": [[0.021, 1.454, -17.537], [0.021, 7.445, -17.531], [0.02, 10.51, -17.284], [0.02, 4.504, -17.276], [2.131, 8.983, -16.1], [-2.094, 8.982, -16.103], [2.15, 5.949, -15.911], [-2.115, 5.952, -15.912], [0.016, 1.521, -14.753], [0.018, 7.47, -14.748], [0.017, 4.619, -14.291], [0.017, 10.667, -14.286], [2.123, 9.07, -13.393], [2.161, 3.069, -13.395], [0.011, 5.972, -11.942], [4.259, 5.986, -11.922], [-2.107, 7.423, -11.5], [2.13, 7.423, -11.499], [0.008, 4.51, -9.643], [0.008, 10.514, -9.636], [-2.116, 8.964, -9.447], [2.132, 8.964, -9.446], [0.004, 6.013, -7.478], [4.252, 6.016, -7.474], [-2.119, 7.471, -7.384], [2.127, 7.471, -7.384], [0.0, 10.502, -5.309], [0.0, 4.501, -5.309], [-2.124, 8.954, -5.309], [2.124, 8.954, -5.309], [0.0, 0.047, -3.186], [-2.124, 7.501, -3.186], [0.0, 6.048, -3.186], [2.124, 7.501, -3.186], [0.0, 10.502, -1.062], [0.0, 4.501, -1.062], [-2.124, 8.954, -1.062], [2.124, 8.954, -1.062], [0.0, 0.047, 1.062], [-2.124, 7.501, 1.062], [0.0, 6.048, 1.062], [2.124, 7.501, 1.062], [0.0, 10.502, 3.186], [0.0, 4.501, 3.186], [-2.124, 8.954, 3.186], [2.124, 8.954, 3.186], [0.0, 0.047, 5.309], [-2.124, 7.501, 5.309], [0.0, 6.048, 5.309], [2.124, 7.501, 5.309], [2.122, 3.001, 7.358], [2.122, 9.003, 7.358], [-0.002, 10.552, 7.493], [-0.002, 4.55, 7.5], [-2.122, 7.448, 9.395], [2.112, 7.448, 9.394], [-0.005, 0.006, 9.776], [-0.004, 5.987, 9.801], [2.142, 3.065, 11.323], [2.093, 9.064, 11.324], [-0.007, 10.692, 12.149], [-0.006, 4.633, 12.161], [-0.004, 1.572, 12.624], [-0.006, 7.503, 12.617], [-2.142, 5.957, 13.733], [2.132, 5.958, 13.736], [2.131, 3.018, 14.056], [2.11, 9.017, 14.056], [-0.004, 10.543, 15.232], [-0.003, 1.511, 15.38], [-0.004, 4.538, 15.225], [-0.003, 7.506, 15.372], [2.117, 5.994, 16.628], [2.118, 9.043, 16.826], [-2.126, 5.994, 16.625], [-2.129, 9.041, 16.828], [-0.005, 7.535, 18.122], [-0.008, 10.545, 18.159], [-0.009, 1.536, 18.126], [-0.006, 4.543, 18.158]]}}, {"contact_face": "(100)", "contact_strains_percent": [2.9, -2.9], "area_angstrom2": 51.0, "formula": "As10Au38In26P12", "electron_barrier_eV": 0.06, "hole_barrier_eV": 0.69, "interface_energy_J_per_m2": 0.44, "rough_electron_barriers_at_the_semiconductors_upper_and_lower_faces_from_the_field_in_its_middle_eV": [0.0, 0.12], "k_mesh": [4, 4, 1], "largest_force_eV_per_angstrom": 0.045, "relaxation_settled": true, "thickest_mixed_layer_angstrom": 1.8, "contact_atoms": 38, "contact_atoms_over_3.6_angstrom_from_the_semiconductors": 18, "structure_from_the_learned_potential": {"lattice_angstrom": [[0.0, 6.001, 0.0], [-8.496, 0.0, 0.0], [3.366, -3.011, 38.784]], "species": ["Au", "Au", "Au", "Au", "Au", "Au", "Au", "In", "Au", "Au", "Au", "In", "In", "P", "P", "In", "As", "In", "As", "In", "In", "P", "In", "P", "As", "As", "In", "In", "In", "P", "In", "P", "As", "As", "In", "In", "In", "P", "In", "P", "As", "As", "In", "In", "In", "P", "In", "P", "As", "In", "In", "As", "P", "In", "P", "In", "Au", "In", "Au", "Au", "Au", "In", "Au", "Au", "Au", "Au", "Au", "Au", "Au", "Au", "Au", "Au", "Au", "Au", "Au", "Au", "Au", "Au", "Au", "Au", "Au", "Au", "Au", "Au", "Au", "Au"], "cartesian_positions_angstrom": [[-1.026, 0.539, -16.287], [-3.833, 0.635, -16.144], [-1.033, 3.538, -16.29], [-6.649, 0.589, -16.132], [-6.672, 3.596, -16.207], [-3.83, 3.518, -16.187], [-8.287, 2.023, -14.235], [-2.373, 5.148, -14.13], [-8.097, 4.909, -14.107], [-5.22, 5.124, -14.053], [-2.617, 2.339, -13.905], [-5.478, 2.328, -13.924], [-8.462, 0.096, -11.738], [-2.197, 1.43, -11.715], [-6.312, 1.535, -11.593], [-4.311, 5.9, -11.592], [-0.004, 4.519, -9.617], [-2.1, 2.918, -9.612], [-4.219, 4.444, -9.464], [-6.376, 2.99, -9.5], [-0.012, 0.03, -7.444], [-2.103, 1.514, -7.447], [-4.232, 0.086, -7.406], [-6.387, 1.488, -7.422], [-4.248, 4.501, -5.309], [-8.496, 4.501, -5.309], [-6.372, 2.953, -5.309], [-2.124, 2.953, -5.309], [-4.248, 0.047, -3.186], [-6.372, 1.5, -3.186], [-8.496, 0.047, -3.186], [-2.124, 1.5, -3.186], [-4.248, 4.501, -1.062], [-8.496, 4.501, -1.062], [-6.372, 2.953, -1.062], [-2.124, 2.953, -1.062], [-4.248, 0.047, 1.062], [-6.372, 1.5, 1.062], [-8.496, 0.047, 1.062], [-2.124, 1.5, 1.062], [-4.248, 4.501, 3.186], [-8.496, 4.501, 3.186], [-6.372, 2.953, 3.186], [-2.124, 2.953, 3.186], [-4.248, 0.047, 5.309], [-6.372, 1.5, 5.309], [-8.496, 0.047, 5.309], [-2.124, 1.5, 5.309], [-4.229, 4.447, 7.383], [-6.391, 2.979, 7.398], [-2.072, 2.932, 7.438], [-8.499, 4.538, 7.498], [-6.34, 1.445, 9.456], [-4.246, 5.933, 9.54], [-2.153, 1.456, 9.599], [-8.428, 5.952, 9.736], [-3.325, 3.413, 10.522], [-6.09, 2.501, 11.745], [-1.658, 1.846, 12.098], [-7.604, 4.889, 12.081], [-4.742, 5.063, 12.123], [-1.847, 4.968, 12.288], [-6.1, 0.682, 13.935], [-3.296, 0.577, 14.189], [-0.462, 3.439, 14.228], [-3.293, 3.477, 14.252], [-0.397, 0.562, 14.223], [-6.132, 3.61, 14.248], [-1.872, 2.021, 16.341], [-7.512, 2.024, 16.298], [-4.713, 2.027, 16.284], [-1.868, 5.037, 16.363], [-7.543, 5.071, 16.244], [-4.703, 5.076, 16.254], [-0.455, 0.547, 18.406], [-6.118, 0.531, 18.362], [-3.292, 0.548, 18.399], [-0.455, 3.529, 18.404], [-6.118, 3.553, 18.341], [-3.288, 3.527, 18.403], [-7.554, 5.036, 20.441], [-4.699, 5.031, 20.451], [-1.894, 5.049, 20.482], [-7.544, 2.045, 20.454], [-4.696, 2.045, 20.462], [-1.863, 2.058, 20.556]]}, "structure_relaxed_in_r2scan": {"lattice_angstrom": [[0.0, 6.001, 0.0], [-8.496, 0.0, 0.0], [3.372, -3.017, 38.688]], "species": ["Au", "Au", "Au", "Au", "Au", "Au", "Au", "In", "Au", "Au", "Au", "In", "In", "P", "P", "In", "As", "In", "As", "In", "In", "P", "In", "P", "As", "As", "In", "In", "In", "P", "In", "P", "As", "As", "In", "In", "In", "P", "In", "P", "As", "As", "In", "In", "In", "P", "In", "P", "As", "In", "In", "As", "P", "In", "P", "In", "Au", "In", "Au", "Au", "Au", "In", "Au", "Au", "Au", "Au", "Au", "Au", "Au", "Au", "Au", "Au", "Au", "Au", "Au", "Au", "Au", "Au", "Au", "Au", "Au", "Au", "Au", "Au", "Au", "Au"], "cartesian_positions_angstrom": [[-1.008, 0.54, -16.269], [-3.797, 0.597, -16.155], [-1.028, 3.518, -16.295], [-6.627, 0.597, -16.123], [-6.657, 3.605, -16.199], [-3.804, 3.514, -16.19], [-8.248, 2.047, -14.226], [-2.391, 5.087, -14.095], [-8.12, 4.927, -14.141], [-5.22, 5.099, -14.06], [-2.569, 2.227, -13.954], [-5.441, 2.292, -13.955], [-8.491, 0.117, -11.775], [-2.239, 1.448, -11.691], [-6.325, 1.552, -11.603], [-4.34, 5.879, -11.607], [-0.013, 4.54, -9.626], [-2.104, 2.94, -9.606], [-4.232, 4.451, -9.452], [-6.391, 2.998, -9.502], [-0.015, 0.029, -7.453], [-2.105, 1.518, -7.442], [-4.237, 0.091, -7.412], [-6.393, 1.491, -7.417], [-4.248, 4.501, -5.309], [-8.496, 4.501, -5.309], [-6.372, 2.953, -5.309], [-2.124, 2.953, -5.309], [-4.248, 0.047, -3.186], [-6.372, 1.5, -3.186], [-8.496, 0.047, -3.186], [-2.124, 1.5, -3.186], [-4.248, 4.501, -1.062], [-8.496, 4.501, -1.062], [-6.372, 2.953, -1.062], [-2.124, 2.953, -1.062], [-4.248, 0.047, 1.062], [-6.372, 1.5, 1.062], [-8.496, 0.047, 1.062], [-2.124, 1.5, 1.062], [-4.248, 4.501, 3.186], [-8.496, 4.501, 3.186], [-6.372, 2.953, 3.186], [-2.124, 2.953, 3.186], [-4.248, 0.047, 5.309], [-6.372, 1.5, 5.309], [-8.496, 0.047, 5.309], [-2.124, 1.5, 5.309], [-4.225, 4.462, 7.376], [-6.386, 2.98, 7.416], [-2.078, 2.914, 7.462], [-8.506, 4.537, 7.497], [-6.335, 1.464, 9.494], [-4.25, 5.921, 9.566], [-2.16, 1.47, 9.654], [-8.419, 5.946, 9.76], [-3.315, 3.433, 10.556], [-5.973, 2.428, 11.827], [-1.717, 1.873, 12.191], [-7.599, 4.865, 12.096], [-4.768, 5.069, 12.162], [-1.842, 5.012, 12.331], [-6.112, 0.675, 13.993], [-3.309, 0.581, 14.226], [-0.472, 3.457, 14.278], [-3.302, 3.478, 14.284], [-0.411, 0.574, 14.268], [-6.137, 3.621, 14.276], [-1.889, 2.017, 16.355], [-7.515, 2.035, 16.303], [-4.714, 2.029, 16.304], [-1.877, 5.042, 16.351], [-7.542, 5.081, 16.27], [-4.689, 5.09, 16.288], [-0.454, 0.546, 18.385], [-6.125, 0.527, 18.353], [-3.291, 0.552, 18.38], [-0.454, 3.531, 18.358], [-6.115, 3.564, 18.318], [-3.286, 3.544, 18.368], [-7.543, 5.023, 20.366], [-4.677, 5.032, 20.404], [-1.882, 5.043, 20.418], [-7.534, 2.047, 20.403], [-4.693, 2.052, 20.395], [-1.862, 2.062, 20.468]]}}, {"contact_face": "(110)", "contact_strains_percent": [3.0, 2.9], "area_angstrom2": 76.5, "formula": "As20Au53In44P20", "electron_barrier_eV": 0.17, "hole_barrier_eV": 0.59, "interface_energy_J_per_m2": 0.53, "rough_electron_barriers_at_the_semiconductors_upper_and_lower_faces_from_the_field_in_its_middle_eV": [0.22, 0.11], "k_mesh": [4, 4, 1], "largest_force_eV_per_angstrom": 0.041, "relaxation_settled": true, "thickest_mixed_layer_angstrom": 1.4, "contact_atoms": 53, "contact_atoms_over_3.6_angstrom_from_the_semiconductors": 33, "structure_from_the_learned_potential": {"lattice_angstrom": [[4.248, 6.001, 0.0], [-8.496, 6.001, 0.0], [-2.271, -0.169, 42.721]], "species": ["Au", "Au", "Au", "Au", "Au", "Au", "Au", "Au", "Au", "Au", "Au", "Au", "Au", "Au", "Au", "Au", "Au", "Au", "In", "In", "In", "As", "As", "In", "P", "In", "In", "In", "P", "P", "In", "As", "As", "As", "In", "In", "P", "In", "In", "In", "P", "P", "As", "As", "As", "In", "In", "In", "In", "P", "In", "P", "In", "P", "As", "As", "As", "In", "In", "In", "In", "P", "In", "P", "In", "P", "As", "As", "As", "In", "In", "In", "In", "P", "In", "P", "In", "P", "As", "In", "As", "In", "In", "As", "In", "P", "In", "P", "P", "In", "As", "In", "As", "In", "In", "As", "In", "P", "P", "In", "In", "Au", "Au", "Au", "Au", "Au", "In", "Au", "Au", "Au", "Au", "Au", "Au", "Au", "Au", "Au", "Au", "Au", "Au", "Au", "Au", "Au", "Au", "Au", "Au", "Au", "Au", "Au", "Au", "Au", "Au", "Au", "Au", "Au", "Au", "Au", "Au"], "cartesian_positions_angstrom": [[1.192, 2.016, -18.72], [2.627, 6.995, -18.65], [-4.456, 8.981, -18.619], [-1.584, 10.072, -18.565], [-0.158, 6.06, -18.54], [-2.987, 5.081, -18.476], [-3.849, 11.409, -17.281], [-5.16, 6.576, -17.215], [-2.226, 7.654, -17.154], [-0.915, 3.573, -17.147], [1.856, 4.472, -17.155], [0.55, 8.636, -17.094], [1.129, 1.807, -15.93], [2.566, 7.089, -15.831], [-0.149, 6.182, -15.679], [-5.957, 4.317, -15.69], [-4.526, 8.914, -15.667], [-3.053, 5.474, -15.592], [-4.089, 11.428, -14.47], [-2.171, 7.921, -14.316], [-2.027, 2.845, -13.815], [-4.305, 4.272, -13.769], [0.049, 4.578, -13.772], [-6.336, 8.97, -13.68], [-2.156, 7.436, -11.773], [-4.27, 5.97, -11.705], [-0.002, 0.073, -11.718], [0.013, 6.056, -11.609], [2.127, 7.514, -11.603], [-6.323, 7.511, -11.598], [-2.13, 8.946, -9.641], [-4.225, 10.517, -9.602], [-4.247, 4.473, -9.551], [0.013, 4.503, -9.504], [-2.106, 2.962, -9.505], [-6.35, 8.98, -9.501], [-2.134, 7.517, -7.476], [0.014, 0.047, -7.441], [-4.243, 6.044, -7.436], [-0.009, 6.073, -7.408], [-6.359, 7.494, -7.418], [2.133, 7.487, -7.412], [-4.248, 4.501, -5.309], [-4.248, 10.502, -5.309], [0.0, 4.501, -5.309], [-2.124, 8.954, -5.309], [-6.372, 8.954, -5.309], [-2.124, 2.953, -5.309], [-4.248, 6.048, -3.186], [-2.124, 7.501, -3.186], [0.0, 0.047, -3.186], [-6.372, 7.501, -3.186], [0.0, 6.048, -3.186], [-2.124, 1.5, -3.186], [-4.248, 4.501, -1.062], [-4.248, 10.502, -1.062], [0.0, 4.501, -1.062], [-2.124, 8.954, -1.062], [-6.372, 8.954, -1.062], [-2.124, 2.953, -1.062], [-4.248, 6.048, 1.062], [-2.124, 7.501, 1.062], [0.0, 0.047, 1.062], [-6.372, 7.501, 1.062], [0.0, 6.048, 1.062], [-2.124, 1.5, 1.062], [-4.248, 4.501, 3.186], [-4.248, 10.502, 3.186], [0.0, 4.501, 3.186], [-2.124, 8.954, 3.186], [-6.372, 8.954, 3.186], [-2.124, 2.953, 3.186], [-4.248, 6.048, 5.309], [-2.124, 7.501, 5.309], [0.0, 0.047, 5.309], [-6.372, 7.501, 5.309], [0.0, 6.048, 5.309], [-2.124, 1.5, 5.309], [-4.251, 10.49, 7.417], [-6.386, 8.965, 7.413], [-4.248, 4.504, 7.433], [-2.124, 2.96, 7.43], [-2.121, 8.952, 7.445], [-0.004, 4.519, 7.464], [-0.011, 0.053, 9.526], [-6.391, 7.498, 9.508], [-4.251, 6.062, 9.554], [2.116, 7.501, 9.545], [-2.118, 7.503, 9.578], [-0.012, 6.049, 9.621], [-4.252, 10.392, 11.563], [2.04, 2.972, 11.6], [-4.215, 4.495, 11.68], [-2.09, 2.934, 11.672], [-2.095, 8.904, 11.732], [-0.04, 4.574, 11.82], [-4.29, 6.183, 13.695], [2.175, 7.287, 13.67], [-6.481, 7.506, 13.688], [-4.19, 11.78, 13.766], [-0.129, 6.06, 14.065], [-2.14, 8.011, 14.258], [1.869, 2.958, 15.534], [-3.851, 9.812, 15.616], [-5.38, 4.524, 15.66], [-2.541, 5.532, 15.676], [-1.156, 2.575, 15.62], [0.012, 4.823, 16.587], [2.698, 5.404, 16.895], [-4.601, 7.261, 16.978], [-7.387, 6.387, 16.937], [-1.834, 8.166, 17.054], [-3.362, 3.274, 17.109], [-1.038, 1.867, 18.289], [1.802, 2.882, 18.352], [0.404, 6.859, 18.389], [-2.438, 5.801, 18.495], [-5.341, 4.87, 18.516], [-3.866, 9.805, 18.484], [2.5, 5.353, 19.791], [-1.732, 8.361, 19.897], [-0.303, 4.349, 19.692], [-7.435, 6.37, 19.813], [-4.585, 7.346, 19.88], [-3.148, 3.366, 19.908], [1.779, 2.855, 21.223], [-2.429, 5.871, 21.325], [-1.03, 1.866, 21.166], [-3.871, 9.856, 21.303], [-5.277, 4.875, 21.356], [0.378, 6.852, 21.248], [-7.413, 6.355, 22.655], [-3.166, 3.376, 22.722], [2.484, 5.338, 22.625], [-4.564, 7.378, 22.728], [-1.734, 8.39, 22.744], [-0.333, 4.341, 22.638]]}, "structure_relaxed_in_r2scan": {"lattice_angstrom": [[4.248, 6.001, 0.0], [-8.496, 6.001, 0.0], [-2.318, -0.175, 42.653]], "species": ["Au", "Au", "Au", "Au", "Au", "Au", "Au", "Au", "Au", "Au", "Au", "Au", "Au", "Au", "Au", "Au", "Au", "Au", "In", "In", "In", "As", "As", "In", "P", "In", "In", "In", "P", "P", "In", "As", "As", "As", "In", "In", "P", "In", "In", "In", "P", "P", "As", "As", "As", "In", "In", "In", "In", "P", "In", "P", "In", "P", "As", "As", "As", "In", "In", "In", "In", "P", "In", "P", "In", "P", "As", "As", "As", "In", "In", "In", "In", "P", "In", "P", "In", "P", "As", "In", "As", "In", "In", "As", "In", "P", "In", "P", "P", "In", "As", "In", "As", "In", "In", "As", "In", "P", "P", "In", "In", "Au", "Au", "Au", "Au", "Au", "In", "Au", "Au", "Au", "Au", "Au", "Au", "Au", "Au", "Au", "Au", "Au", "Au", "Au", "Au", "Au", "Au", "Au", "Au", "Au", "Au", "Au", "Au", "Au", "Au", "Au", "Au", "Au", "Au", "Au", "Au"], "cartesian_positions_angstrom": [[1.208, 2.017, -18.718], [2.642, 6.976, -18.658], [-4.448, 8.959, -18.618], [-1.567, 10.08, -18.55], [-0.146, 6.065, -18.525], [-2.983, 5.071, -18.453], [-3.859, 11.405, -17.305], [-5.176, 6.567, -17.209], [-2.206, 7.67, -17.161], [-0.937, 3.602, -17.091], [1.843, 4.443, -17.124], [0.569, 8.638, -17.068], [1.098, 1.8, -15.936], [2.59, 7.05, -15.85], [-0.166, 6.238, -15.664], [-6.017, 4.327, -15.692], [-4.528, 8.896, -15.686], [-3.051, 5.533, -15.602], [-4.099, 11.399, -14.461], [-2.204, 7.934, -14.306], [-2.034, 2.832, -13.847], [-4.3, 4.298, -13.819], [0.035, 4.589, -13.794], [-6.335, 8.984, -13.702], [-2.164, 7.458, -11.75], [-4.274, 5.979, -11.727], [-0.004, 0.061, -11.724], [-0.002, 6.066, -11.628], [2.125, 7.51, -11.615], [-6.34, 7.515, -11.614], [-2.133, 8.947, -9.62], [-4.231, 10.519, -9.593], [-4.251, 4.48, -9.568], [0.012, 4.5, -9.524], [-2.112, 2.959, -9.523], [-6.351, 8.971, -9.507], [-2.132, 7.51, -7.465], [0.01, 0.044, -7.442], [-4.245, 6.036, -7.444], [-0.005, 6.06, -7.42], [-6.362, 7.496, -7.415], [2.131, 7.495, -7.417], [-4.248, 4.501, -5.309], [-4.248, 10.502, -5.309], [0.0, 4.501, -5.309], [-2.124, 8.954, -5.309], [-6.372, 8.954, -5.309], [-2.124, 2.953, -5.309], [-4.248, 6.048, -3.186], [-2.124, 7.501, -3.186], [0.0, 0.047, -3.186], [-6.372, 7.501, -3.186], [0.0, 6.048, -3.186], [-2.124, 1.5, -3.186], [-4.248, 4.501, -1.062], [-4.248, 10.502, -1.062], [0.0, 4.501, -1.062], [-2.124, 8.954, -1.062], [-6.372, 8.954, -1.062], [-2.124, 2.953, -1.062], [-4.248, 6.048, 1.062], [-2.124, 7.501, 1.062], [0.0, 0.047, 1.062], [-6.372, 7.501, 1.062], [0.0, 6.048, 1.062], [-2.124, 1.5, 1.062], [-4.248, 4.501, 3.186], [-4.248, 10.502, 3.186], [0.0, 4.501, 3.186], [-2.124, 8.954, 3.186], [-6.372, 8.954, 3.186], [-2.124, 2.953, 3.186], [-4.248, 6.048, 5.309], [-2.124, 7.501, 5.309], [0.0, 0.047, 5.309], [-6.372, 7.501, 5.309], [0.0, 6.048, 5.309], [-2.124, 1.5, 5.309], [-4.247, 10.497, 7.422], [-6.378, 8.961, 7.416], [-4.244, 4.507, 7.436], [-2.118, 2.959, 7.43], [-2.118, 8.954, 7.445], [0.003, 4.518, 7.458], [-0.003, 0.051, 9.541], [-6.377, 7.495, 9.515], [-4.234, 6.051, 9.568], [2.127, 7.51, 9.548], [-2.11, 7.511, 9.574], [-0.005, 6.053, 9.608], [-4.223, 10.412, 11.592], [2.059, 3.005, 11.585], [-4.212, 4.51, 11.708], [-2.07, 2.955, 11.673], [-2.079, 8.886, 11.769], [-0.02, 4.602, 11.81], [-4.282, 6.214, 13.742], [2.209, 7.312, 13.679], [-6.47, 7.546, 13.672], [-4.158, 11.804, 13.809], [-0.095, 6.081, 14.082], [-2.114, 7.99, 14.299], [1.897, 2.97, 15.539], [-3.803, 9.804, 15.633], [-5.36, 4.525, 15.687], [-2.527, 5.51, 15.717], [-1.194, 2.622, 15.652], [0.046, 4.848, 16.556], [2.74, 5.367, 16.907], [-4.618, 7.242, 16.968], [-7.389, 6.397, 16.898], [-1.834, 8.157, 17.102], [-3.372, 3.276, 17.182], [-1.055, 1.835, 18.283], [1.811, 2.847, 18.354], [0.398, 6.851, 18.407], [-2.444, 5.803, 18.545], [-5.378, 4.861, 18.534], [-3.868, 9.766, 18.5], [2.484, 5.342, 19.768], [-1.738, 8.369, 19.908], [-0.292, 4.32, 19.654], [-7.462, 6.37, 19.784], [-4.603, 7.318, 19.855], [-3.15, 3.386, 19.948], [1.76, 2.862, 21.196], [-2.442, 5.88, 21.329], [-1.031, 1.866, 21.136], [-3.885, 9.866, 21.28], [-5.286, 4.873, 21.342], [0.354, 6.868, 21.229], [-7.418, 6.348, 22.608], [-3.193, 3.373, 22.726], [2.464, 5.346, 22.569], [-4.587, 7.386, 22.671], [-1.762, 8.395, 22.724], [-0.362, 4.334, 22.61]]}}, {"contact_face": "(100)", "contact_strains_percent": [3.0, -3.0], "area_angstrom2": 102.0, "formula": "As28Au84In52P24", "electron_barrier_eV": -0.05, "hole_barrier_eV": 0.8, "interface_energy_J_per_m2": 0.65, "k_mesh": [4, 2, 1], "largest_force_eV_per_angstrom": 0.057, "relaxation_settled": true, "thickest_mixed_layer_angstrom": 0.0, "contact_atoms": 84, "contact_atoms_over_3.6_angstrom_from_the_semiconductors": 60, "structure_from_the_learned_potential": {"lattice_angstrom": [[8.496, 0.0, 0.0], [0.0, 12.002, 0.0], [-2.127, -4.009, 42.546]], "species": ["Au", "Au", "Au", "Au", "Au", "Au", "Au", "Au", "Au", "Au", "Au", "Au", "Au", "Au", "Au", "Au", "Au", "Au", "Au", "Au", "Au", "Au", "Au", "Au", "As", "As", "As", "As", "In", "In", "In", "In", "In", "In", "In", "In", "P", "P", "P", "P", "As", "As", "As", "As", "In", "In", "In", "In", "In", "In", "In", "In", "P", "P", "P", "P", "As", "As", "As", "As", "In", "In", "In", "In", "In", "P", "In", "P", "In", "P", "In", "P", "As", "As", "As", "As", "In", "In", "In", "In", "In", "P", "In", "P", "In", "P", "In", "P", "As", "As", "As", "As", "In", "In", "In", "In", "In", "P", "In", "P", "In", "P", "In", "P", "In", "In", "In", "In", "As", "As", "As", "As", "P", "P", "P", "P", "In", "In", "In", "In", "In", "In", "In", "In", "As", "As", "As", "As", "Au", "Au", "Au", "Au", "Au", "Au", "Au", "Au", "Au", "Au", "Au", "Au", "Au", "Au", "Au", "Au", "Au", "Au", "Au", "Au", "Au", "Au", "Au", "Au", "Au", "Au", "Au", "Au", "Au", "Au", "Au", "Au", "Au", "Au", "Au", "Au", "Au", "Au", "Au", "Au", "Au", "Au", "Au", "Au", "Au", "Au", "Au", "Au", "Au", "Au", "Au", "Au", "Au", "Au", "Au", "Au", "Au", "Au", "Au", "Au"], "cartesian_positions_angstrom": [[5.354, 3.74, -18.162], [1.106, 3.739, -18.162], [3.179, 9.74, -18.162], [7.427, 9.74, -18.162], [5.247, 7.684, -18.139], [3.284, 1.681, -18.141], [0.999, 7.684, -18.139], [7.532, 1.681, -18.141], [3.139, 5.729, -18.144], [7.387, 5.729, -18.144], [5.392, 11.73, -18.146], [1.144, 11.73, -18.146], [3.245, 3.696, -16.16], [7.493, 3.696, -16.16], [5.293, 9.702, -16.158], [1.046, 9.702, -16.158], [3.072, 7.694, -16.025], [5.464, 1.692, -16.027], [7.32, 7.694, -16.025], [1.216, 1.691, -16.027], [0.967, 5.844, -15.942], [5.215, 5.844, -15.942], [7.567, 11.844, -15.94], [3.319, 11.844, -15.94], [0.141, 4.576, -13.87], [4.389, 4.576, -13.87], [8.379, 10.57, -13.868], [4.131, 10.57, -13.868], [6.347, 8.899, -13.721], [2.099, 8.899, -13.721], [2.171, 2.904, -13.72], [6.419, 2.904, -13.72], [4.127, 6.056, -11.695], [8.375, 6.056, -11.695], [4.388, 0.055, -11.697], [0.14, 0.055, -11.697], [6.26, 7.484, -11.633], [2.012, 7.484, -11.632], [6.506, 1.484, -11.635], [2.258, 1.484, -11.635], [4.253, 4.502, -9.572], [8.501, 4.502, -9.572], [4.259, 10.504, -9.572], [8.508, 10.504, -9.572], [2.126, 8.964, -9.524], [6.386, 2.961, -9.526], [6.373, 8.964, -9.524], [2.138, 2.961, -9.526], [8.507, 6.049, -7.432], [4.259, 6.049, -7.432], [4.241, 0.049, -7.432], [8.489, 0.048, -7.432], [6.365, 1.495, -7.427], [6.385, 7.496, -7.427], [2.137, 7.495, -7.427], [2.117, 1.495, -7.427], [0.0, 10.502, -5.309], [0.0, 4.501, -5.309], [4.248, 10.502, -5.309], [4.248, 4.501, -5.309], [6.372, 8.954, -5.309], [6.372, 2.953, -5.309], [2.124, 8.954, -5.309], [2.124, 2.953, -5.309], [0.0, 0.047, -3.186], [6.372, 7.501, -3.186], [0.0, 6.048, -3.186], [6.372, 1.5, -3.186], [4.248, 0.047, -3.186], [2.124, 7.501, -3.186], [4.248, 6.048, -3.186], [2.124, 1.5, -3.186], [0.0, 10.502, -1.062], [0.0, 4.501, -1.062], [4.248, 10.502, -1.062], [4.248, 4.501, -1.062], [6.372, 8.954, -1.062], [6.372, 2.953, -1.062], [2.124, 8.954, -1.062], [2.124, 2.953, -1.062], [0.0, 0.047, 1.062], [6.372, 7.501, 1.062], [0.0, 6.048, 1.062], [6.372, 1.5, 1.062], [4.248, 0.047, 1.062], [2.124, 7.501, 1.062], [4.248, 6.048, 1.062], [2.124, 1.5, 1.062], [0.0, 10.502, 3.186], [0.0, 4.501, 3.186], [4.248, 10.502, 3.186], [4.248, 4.501, 3.186], [6.372, 8.954, 3.186], [6.372, 2.953, 3.186], [2.124, 8.954, 3.186], [2.124, 2.953, 3.186], [0.0, 0.047, 5.309], [6.372, 7.501, 5.309], [0.0, 6.048, 5.309], [6.372, 1.5, 5.309], [4.248, 0.047, 5.309], [2.124, 7.501, 5.309], [4.248, 6.048, 5.309], [2.124, 1.5, 5.309], [2.128, 8.971, 7.404], [6.376, 8.971, 7.404], [2.112, 2.967, 7.406], [6.36, 2.967, 7.406], [8.494, 4.506, 7.454], [4.246, 4.506, 7.454], [8.492, 10.509, 7.455], [4.244, 10.509, 7.455], [2.239, 7.489, 9.51], [6.487, 7.489, 9.51], [1.994, 1.488, 9.513], [6.243, 1.488, 9.513], [0.122, 6.061, 9.576], [4.37, 6.061, 9.576], [8.358, 0.059, 9.58], [4.11, 0.06, 9.58], [2.085, 2.906, 11.597], [2.142, 8.902, 11.596], [6.39, 8.902, 11.596], [6.333, 2.906, 11.597], [4.116, 4.576, 11.749], [8.364, 4.576, 11.749], [4.361, 10.573, 11.751], [0.113, 10.573, 11.75], [3.286, 5.838, 13.82], [5.196, 11.84, 13.818], [0.948, 11.84, 13.818], [7.534, 5.838, 13.82], [7.301, 1.687, 13.897], [3.053, 1.687, 13.897], [5.43, 7.688, 13.899], [1.183, 7.688, 13.899], [1.02, 3.692, 14.033], [5.267, 3.691, 14.033], [7.462, 9.695, 14.033], [3.214, 9.696, 14.033], [5.372, 5.721, 16.019], [7.372, 11.724, 16.02], [0.986, 1.676, 16.015], [3.262, 7.678, 16.015], [1.124, 5.722, 16.02], [7.51, 7.678, 16.015], [3.124, 11.724, 16.021], [5.234, 1.675, 16.016], [7.41, 3.73, 16.036], [5.332, 9.733, 16.035], [1.084, 9.733, 16.035], [3.162, 3.73, 16.036], [1.041, 11.714, 18.123], [5.289, 11.714, 18.123], [3.16, 1.707, 18.124], [1.054, 3.698, 18.104], [7.408, 1.707, 18.123], [5.302, 3.698, 18.104], [3.216, 5.713, 18.122], [1.097, 7.708, 18.123], [7.464, 5.712, 18.122], [5.345, 7.708, 18.122], [3.203, 9.699, 18.103], [7.451, 9.699, 18.103], [1.058, 1.703, 20.213], [5.306, 1.703, 20.213], [3.184, 3.71, 20.204], [1.073, 5.702, 20.215], [7.432, 3.71, 20.204], [5.321, 5.702, 20.215], [3.208, 7.704, 20.212], [1.081, 9.711, 20.204], [7.456, 7.704, 20.212], [5.329, 9.711, 20.203], [3.192, 11.703, 20.215], [7.44, 11.703, 20.215], [1.042, 3.706, 22.3], [5.29, 3.706, 22.3], [3.185, 5.697, 22.318], [1.101, 7.713, 22.295], [7.433, 5.697, 22.318], [5.348, 7.713, 22.295], [3.23, 9.707, 22.299], [1.087, 11.699, 22.318], [7.478, 9.707, 22.299], [5.335, 11.699, 22.318], [3.171, 1.712, 22.296], [7.419, 1.712, 22.296]]}, "structure_relaxed_in_r2scan": {"lattice_angstrom": [[8.496, 0.0, 0.0], [0.0, 12.002, 0.0], [-2.135, -4.029, 42.5]], "species": ["Au", "Au", "Au", "Au", "Au", "Au", "Au", "Au", "Au", "Au", "Au", "Au", "Au", "Au", "Au", "Au", "Au", "Au", "Au", "Au", "Au", "Au", "Au", "Au", "As", "As", "As", "As", "In", "In", "In", "In", "In", "In", "In", "In", "P", "P", "P", "P", "As", "As", "As", "As", "In", "In", "In", "In", "In", "In", "In", "In", "P", "P", "P", "P", "As", "As", "As", "As", "In", "In", "In", "In", "In", "P", "In", "P", "In", "P", "In", "P", "As", "As", "As", "As", "In", "In", "In", "In", "In", "P", "In", "P", "In", "P", "In", "P", "As", "As", "As", "As", "In", "In", "In", "In", "In", "P", "In", "P", "In", "P", "In", "P", "In", "In", "In", "In", "As", "As", "As", "As", "P", "P", "P", "P", "In", "In", "In", "In", "In", "In", "In", "In", "As", "As", "As", "As", "Au", "Au", "Au", "Au", "Au", "Au", "Au", "Au", "Au", "Au", "Au", "Au", "Au", "Au", "Au", "Au", "Au", "Au", "Au", "Au", "Au", "Au", "Au", "Au", "Au", "Au", "Au", "Au", "Au", "Au", "Au", "Au", "Au", "Au", "Au", "Au", "Au", "Au", "Au", "Au", "Au", "Au", "Au", "Au", "Au", "Au", "Au", "Au", "Au", "Au", "Au", "Au", "Au", "Au", "Au", "Au", "Au", "Au", "Au", "Au"], "cartesian_positions_angstrom": [[5.352, 3.737, -18.152], [1.104, 3.737, -18.152], [3.179, 9.737, -18.154], [7.427, 9.737, -18.154], [5.257, 7.664, -18.157], [3.274, 1.663, -18.157], [1.009, 7.664, -18.157], [7.522, 1.663, -18.157], [3.147, 5.718, -18.137], [7.395, 5.718, -18.137], [5.383, 11.719, -18.139], [1.135, 11.719, -18.139], [3.271, 3.651, -16.187], [7.519, 3.651, -16.187], [5.26, 9.655, -16.189], [1.012, 9.655, -16.189], [3.04, 7.674, -16.01], [5.489, 1.67, -16.01], [7.288, 7.674, -16.01], [1.241, 1.67, -16.01], [0.933, 5.853, -15.946], [5.18, 5.853, -15.946], [7.595, 11.851, -15.947], [3.347, 11.851, -15.947], [0.12, 4.584, -13.876], [4.368, 4.584, -13.876], [8.4, 10.581, -13.875], [4.152, 10.581, -13.875], [6.367, 8.911, -13.74], [2.119, 8.911, -13.74], [2.152, 2.913, -13.74], [6.4, 2.913, -13.74], [4.12, 6.071, -11.711], [8.368, 6.071, -11.711], [4.393, 0.07, -11.712], [0.145, 0.07, -11.712], [6.254, 7.503, -11.629], [2.006, 7.503, -11.629], [6.508, 1.502, -11.631], [2.26, 1.502, -11.631], [4.256, 4.513, -9.579], [8.504, 4.513, -9.579], [4.252, 10.515, -9.58], [8.5, 10.515, -9.58], [2.119, 8.972, -9.527], [6.389, 2.97, -9.528], [6.367, 8.972, -9.527], [2.141, 2.97, -9.528], [8.508, 6.047, -7.442], [4.26, 6.047, -7.442], [4.242, 0.046, -7.442], [8.49, 0.046, -7.442], [6.365, 1.497, -7.424], [6.384, 7.498, -7.424], [2.136, 7.498, -7.424], [2.117, 1.497, -7.424], [0.0, 10.502, -5.309], [0.0, 4.501, -5.309], [4.248, 10.502, -5.309], [4.248, 4.501, -5.309], [6.372, 8.954, -5.309], [6.372, 2.953, -5.309], [2.124, 8.954, -5.309], [2.124, 2.953, -5.309], [0.0, 0.047, -3.186], [6.372, 7.501, -3.186], [0.0, 6.048, -3.186], [6.372, 1.5, -3.186], [4.248, 0.047, -3.186], [2.124, 7.501, -3.186], [4.248, 6.048, -3.186], [2.124, 1.5, -3.186], [0.0, 10.502, -1.062], [0.0, 4.501, -1.062], [4.248, 10.502, -1.062], [4.248, 4.501, -1.062], [6.372, 8.954, -1.062], [6.372, 2.953, -1.062], [2.124, 8.954, -1.062], [2.124, 2.953, -1.062], [0.0, 0.047, 1.062], [6.372, 7.501, 1.062], [0.0, 6.048, 1.062], [6.372, 1.5, 1.062], [4.248, 0.047, 1.062], [2.124, 7.501, 1.062], [4.248, 6.048, 1.062], [2.124, 1.5, 1.062], [0.0, 10.502, 3.186], [0.0, 4.501, 3.186], [4.248, 10.502, 3.186], [4.248, 4.501, 3.186], [6.372, 8.954, 3.186], [6.372, 2.953, 3.186], [2.124, 8.954, 3.186], [2.124, 2.953, 3.186], [0.0, 0.047, 5.309], [6.372, 7.501, 5.309], [0.0, 6.048, 5.309], [6.372, 1.5, 5.309], [4.248, 0.047, 5.309], [2.124, 7.501, 5.309], [4.248, 6.048, 5.309], [2.124, 1.5, 5.309], [2.131, 8.986, 7.41], [6.378, 8.986, 7.41], [2.111, 2.984, 7.41], [6.359, 2.984, 7.41], [8.492, 4.527, 7.457], [4.244, 4.527, 7.457], [8.494, 10.528, 7.457], [4.246, 10.528, 7.457], [2.24, 7.522, 9.513], [6.488, 7.522, 9.513], [1.996, 1.52, 9.513], [6.244, 1.52, 9.513], [0.124, 6.086, 9.591], [4.372, 6.086, 9.591], [8.36, 0.084, 9.591], [4.112, 0.084, 9.591], [2.096, 2.926, 11.629], [2.138, 8.925, 11.63], [6.386, 8.925, 11.63], [6.344, 2.925, 11.629], [4.123, 4.603, 11.76], [8.371, 4.603, 11.76], [4.359, 10.602, 11.76], [0.111, 10.602, 11.76], [3.344, 5.853, 13.848], [5.136, 11.856, 13.846], [0.888, 11.856, 13.846], [7.592, 5.853, 13.848], [7.253, 1.668, 13.893], [3.005, 1.668, 13.893], [5.477, 7.669, 13.895], [1.229, 7.669, 13.895], [0.976, 3.633, 14.077], [5.224, 3.633, 14.077], [7.507, 9.635, 14.077], [3.258, 9.635, 14.077], [5.361, 5.701, 16.032], [7.378, 11.702, 16.032], [0.987, 1.65, 16.054], [3.255, 7.652, 16.054], [1.113, 5.701, 16.032], [7.503, 7.652, 16.054], [3.13, 11.702, 16.032], [5.236, 1.65, 16.054], [7.4, 3.723, 16.039], [5.337, 9.726, 16.038], [1.089, 9.726, 16.039], [3.152, 3.723, 16.039], [1.055, 11.701, 18.138], [5.303, 11.701, 18.138], [3.168, 1.691, 18.125], [1.047, 3.679, 18.114], [7.416, 1.691, 18.125], [5.295, 3.679, 18.114], [3.196, 5.699, 18.137], [1.083, 7.692, 18.125], [7.444, 5.699, 18.137], [5.331, 7.692, 18.125], [3.203, 9.681, 18.113], [7.451, 9.681, 18.113], [1.052, 1.686, 20.217], [5.3, 1.686, 20.217], [3.178, 3.69, 20.179], [1.069, 5.689, 20.198], [7.426, 3.69, 20.179], [5.317, 5.689, 20.198], [3.205, 7.687, 20.216], [1.079, 9.692, 20.179], [7.453, 7.687, 20.216], [5.327, 9.692, 20.179], [3.188, 11.69, 20.199], [7.436, 11.69, 20.199], [1.053, 3.69, 22.265], [5.301, 3.69, 22.265], [3.191, 5.668, 22.289], [1.087, 7.691, 22.257], [7.439, 5.668, 22.289], [5.335, 7.691, 22.257], [3.208, 9.691, 22.264], [1.069, 11.669, 22.29], [7.455, 9.691, 22.264], [5.317, 11.669, 22.29], [3.174, 1.69, 22.258], [7.422, 1.69, 22.258]]}}], "notes_on_the_results": {"notes": ["at electron barriers under 0.10 eV the Fermi level is inside r²SCAN's own conduction band, whose electrons may hold the barrier up", "in 1 of its 4 cells the two crystals have mixed, so the interface isn't abrupt: the barrier there is that of the mixed layer found, and not of the contact's own crystal and face, and the interface energy includes the heat of that reaction, as far as this thin cell and short search let it go", "the search could add or remove atoms at the chemical potentials given, as if from a reservoir, and the interface energy includes what that gained; had the two crystals been their only source, with pure elements left over or the alloy's proportions shifted, the same cells would give 0.66 J/m², or less if those elements reacted in turn"]}, "run_times": ["structure search with the learned potential PET-MAD, 6 runs (80 to 188 atoms): 332 to 1,210 s each on 16 vCPUs (AMD EPYC, Intel Xeon).", "r²SCAN relaxation in our DFT code, 3 runs (80 to 137 atoms): 75 to 503 s each on 16 vCPUs (AMD EPYC, Intel Xeon).", "r²SCAN single point in our DFT code (80 atoms): 490 s on 16 vCPUs (Intel Xeon).", "r²SCAN single point in our DFT code (86 atoms): 129 s on 16 vCPUs (AMD EPYC).", "r²SCAN single point in our DFT code, 2 runs (137 to 188 atoms): 407 to 504 s each on 60 vCPUs (Intel Xeon).", "r²SCAN relaxation in our DFT code (188 atoms): 469 s on 60 vCPUs (Intel Xeon)."]}